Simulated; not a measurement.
{"formula": "YMo2F11", "space_group": "Ibam", "property": "electric field gradients and quadrupole couplings", "method": {"name": "r²SCAN+U (U = 2.7 eV on Mo)", "program": "dft", "known_error": "In our tests on 74 crystals, none a known magnet or with a U, 83 quadrupole couplings lay typically 10% from the measured ones, but small ones can be far off, and in four salts with nearly degenerate d orbitals Fe's Mössbauer splittings were mostly 1.6 to 3 times too large."}, "notes": ["The gradients are for atoms at rest. Vzz is the tensor's principal value of largest size. A coupling is the size of eQVzz/h, for the isotope's tabulated quadrupole moment Q (Stone, IAEA, INDC(NDS)-0833, 2021). A site's number counts its element's sites in the structure's order.", "The gradients are those of the magnetic state, whose order, uneven filling of the orbitals or slight distortion can give a site a gradient or an asymmetry that the structure's symmetry forbids. Where it makes a site's atoms differ, the largest is given. An NQR line leaves out the hyperfine field of that order, which would split it.", "The remaining notes are on the crystal's structure and ground state.", "The gap in r²SCAN+U may be too narrow, but a U on Mo or W can also open a gap in a crystal that is really a metal.", "r²SCAN+U can choose the wrong magnetic order, or give one to a crystal that really has none."], "caution": "Some of these results are doubtful; see the notes after them.", "values": {"sites": {"Y": {"Vzz_1e21_V_per_m2": 4.69, "asymmetry": 0.52}, "Mo": {"Vzz_1e21_V_per_m2": 13.1, "asymmetry": 0.83, "Vzz_axis": "at 15° to its shortest bond (to F)", "isotope": "95Mo", "quadrupole_coupling_size_MHz": 6.96, "highest_NQR_line_MHz": 1.89}, "F1": {"Vzz_1e21_V_per_m2": 18.1, "asymmetry": 0.17}, "F2": {"Vzz_1e21_V_per_m2": 16.6, "asymmetry": 0.2}, "F3": {"Vzz_1e21_V_per_m2": 12.2, "asymmetry": 0.17}, "F4": {"Vzz_1e21_V_per_m2": 11.6, "asymmetry": 0.32}}}, "structure": {"cell": {"a": 7.542, "b": 9.705, "c": 10.578}, "sites": [["Y", "4a", 0, 0, 0.25], ["Mo", "8j", 0.1392, 0.3193, 0], ["F", "4d", 0.5, 0, 0], ["F", "8j", 0.1325, 0.7164, 0], ["F", "16k", 0.0959, 0.185, 0.1395], ["F", "16k", 0.2341, 0.0708, 0.3691]], "relaxed_in": "r²SCAN+U (U = 2.7 eV on Mo)", "starting_structure": "a calculated one from the Alexandria database"}, "ground_state": {"method": "r²SCAN+U", "program": "dft", "energy_above_hull_meV_per_atom": 6, "magnetic_order": "antiferromagnetic"}, "notes_on_the_results": {"notes": ["By Löwdin's projections, Mo's d orbitals hold 3.69 electrons, and dxy + dx²−y² − (dxz + dyz)/2 − dz² is +0.33, with z along the axis of Vzz. These counts move charge from anions to cations, so they compare only between sites with like neighbours, and to about 0.03 electron. A positive imbalance makes Vzz more positive, but uneven p orbitals, which aren't counted, often outweigh it.", "Where the asymmetry is near 1, Vzz's sign and axis say little.", "The remaining notes are on the crystal's structure and ground state.", "The electrons with a U may settle in several states, and this is the lowest that a search found in this cell."]}, "run_times": {"this_property": ["r²SCAN+U single point with electric field gradients (28 atoms, 96 k-points, spin-polarised): 41 s on 16 vCPUs (AMD EPYC).", "r²SCAN+U single point (28 atoms, 96 k-points, spin-polarised): 48 s on 16 vCPUs (AMD EPYC).", "Together these used 24 vCPU-minutes."]}}